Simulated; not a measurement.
{"formula": "Ca2(Se2O5)(SeO3)", "space_group": "P-1", "property": "point defect", "of": {"defect": "interstitial O"}, "method": {"name": "HSE06 supercell at one k-point, with the atoms held where r²SCAN left them after a search in PBEsol, and corrected for its size", "program": "VASP 6.6.1, with our DFT code for the band gap and the permittivities, and pydefect 0.10.1 for the correction", "known_error": "This sort of defect wasn't checked systematically, but donors' levels deeper than 0.1 eV were 0.3 eV from measured ones on average, and anion vacancies' 0.5 eV; it binds localised holes less deeply than our study in r²SCAN, by up to 2 eV in the widest gaps."}, "notes": ["Charges from +2 to −2 were calculated, in a supercell of 78 atoms whose images lie 10.5 Å apart. There, at one mean-value k-point, away from Γ, VASP relaxed 18 defect structures with PBEsol, and then, with r²SCAN, the best at each charge that the defect held. A relaxation stops, often at its first step in the second functional, once it is predicted to gain under 4 meV more in the first or 8 meV in the second, and that gain is counted. One that runs out of steps may have up to 50 meV left. The size correction (after Kumagai and Oba) uses a static permittivity of 6.0 to 11.7 by axis.", "Only its likeliest places were calculated, so a lower one may have been missed. Only the nearest neighbours are listed, so longer bonds may be left out.", "The remaining notes are on the crystal's structure and ground state.", "The gap in r²SCAN is typically 20 to 30% too narrow, by our tests."], "caution": "Some of these results are doubtful; see the notes after them.", "values": {"host_band_gap_eV": 4.92, "stable_charges": [0, -2], "further_charges_may_be_stable": true, "transition_levels": [{"charges": "0/-2", "above_valence_band_eV": 2.86, "below_conduction_band_eV": 2.06}]}, "structure": {"cell": {"a": 5.521, "b": 8.255, "c": 8.725, "alpha": 92.8, "beta": 95.91, "gamma": 97.33}, "sites": [["Ca", "2i", 0.2079, 0.3392, 0.0381], ["Ca", "2i", 0.258, 0.5442, 0.6525], ["Se", "2i", 0.225, 0.1774, 0.4207], ["Se", "2i", 0.2734, 0.9435, 0.8177], ["Se", "2i", 0.3242, 0.6899, 0.2396], ["O", "2i", 0.0054, 0.0222, 0.3112], ["O", "2i", 0.0484, 0.3147, 0.4782], ["O", "2i", 0.0484, 0.5733, 0.1788], ["O", "2i", 0.1819, 0.7547, 0.8702], ["O", "2i", 0.2486, 0.0731, 0.9628], ["O", "2i", 0.3674, 0.2668, 0.2798], ["O", "2i", 0.4114, 0.6267, 0.4159], ["O", "2i", 0.4903, 0.4178, 0.86]], "relaxed_in": "r²SCAN", "starting_structure": "a calculated one from the Materials Project"}, "ground_state": {"method": "r²SCAN", "program": "our DFT code", "energy_above_hull_meV_per_atom": 0, "magnetic_order": "none"}, "notes_on_the_results": {"notes": ["VASP then ran HSE06 on four of the defect's structures and on the perfect cell, with the atoms held. Those are the states that were stable in r²SCAN or might become so, and the hybrid hasn't tested any other charge. The valence-band top is the perfect cell's highest level, moved by r²SCAN's step from its k-point to the true top, and the gap of 4.9 eV is HSE06's by our DFT code.", "As the Fermi level rises through the gap, the defect's charge goes from 0 to −2. (0/−2) lies 2.86 eV above the valence-band top and 2.06 eV below the conduction-band bottom. It takes more than one electron at once (negative U), and there the charge −1 lies 0.73 eV higher. No positive state was found to be stable in the gap (though the crossing (+2/0) lies only 0.06 eV inside the valence band).", "Counting from the valence-band top, the study from r²SCAN's energies, in the same gap, has (0/−1) at 2.65 eV; (−1/−2) at 2.76 eV. That study's energy at a charge of −1 isn't plain r²SCAN's, whose self-interaction tends to spread a carrier. The trapped hole's energy is taken from its orbital, as calculated in the same structure without that carrier.", "At a charge of −2, it has 1 Se at 1.67 Å, and one O atom has moved 1.5 Å away from it. At a charge of 0, it has 1 Se at 1.60 Å.", "At a charge of +2, HSE06 leaves a force of 1.3 eV/Å, net of any in the perfect cell, on an atom of a localised state that misses being stable by 0.12 eV, so that state might gain up to some tenths of an eV by relaxing. With self-interaction taken out, the study in r²SCAN traps a hole 2.76 eV from the valence-band top, at a charge of −1. Methods can differ by half an eV or more on such a carrier, even on one structure.", "At a charge of +1, r²SCAN's own state would be stable. It is left out, since this method can't put a further hole's energy on the same footing as the trapped first one's, so the defect may well turn positive.", "HSE06 often makes so wide a gap too narrow, by a few tenths of an eV or, in the widest, by over 2 eV, so levels may lie further from one edge or both than is given, and one just inside the true gap may be missed."]}, "run_times": {"this_property": ["Our DFT code, r²SCAN single point (26 atoms, 24 k-points): 18 s on 4 vCPUs (AMD EPYC).", "Our DFT code, HSE06 single point with band energies (26 atoms, 18 k-points, bands at 2 k-points): 3.3 min on 16 vCPUs (AMD EPYC).", "Our DFT code, r²SCAN single point with band energies (26 atoms, 64 k-points, bands at 4 k-points): 13 s on 16 vCPUs (AMD EPYC).", "Our DFT code, r²SCAN DFPT Γ-point phonons, permittivity and Born charges with their ground state (26 atoms, 24 k-points, further k-points of its own for the field's response): 90 s on 16 vCPUs (AMD EPYC).", "pydefect, finite-size charge corrections, 29 runs: 2 to 4 s each on 4 vCPUs (AMD EPYC), summing to 71 s.", "Its runs, timed or not, include those on the perfect crystal, and the semilocal search for the defect's structures."]}}